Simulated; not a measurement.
{"formula": "La3Nb8O24", "space_group": "C2/m", "property": "surface energy and work function", "of": {"face": "(1 0 0)", "terminations": ["O, with O at 0.14 Å and Nb2O2 at 0.25 Å beneath it as cut", "2 O, with Nb2O2 at 0.83 Å beneath it as cut"]}, "method": {"name": "r²SCAN on a slab", "program": "dft", "known_error": "In our r²SCAN tests, work functions were 0.2 eV too low on average and up to 0.7 (37 faces of 16 crystals), and five elements' mean surface energies within 21% of measurement; compounds' are untested."}, "notes": ["The surface stress is rough: in our test on one face of a metal, it went from 0.8 to 1.9 N/m with the mesh and the thickness.", "The cut breaks 8.6 Nb–O (1.95 to 2.09 Å) and 7.2 La–O (2.59 to 2.75 Å) bonds per nm², for the two new faces together.", "The slab's two sides differ, so its energy and stress are their means, and any pair of numbers is in the order of the terminations.", "The slab is bare and stoichiometric. A learned potential (PET-OMat) chose its cut and starting positions, from which r²SCAN relaxed it, with its middle held. A reconstruction may have been missed, and no other thickness was tried."], "caution": "Some of these results are doubtful; see the notes after them.", "structure": {"cell": {"a": 15.712, "b": 7.836, "c": 8.886, "beta": 116.19}, "sites": [["La", "2a", 0, 0, 0], ["La", "4i", 0.2478, 0, -0.0004], ["Nb", "8j", 0.0581, 0.2539, 0.7392], ["Nb", "8j", 0.1882, 0.2529, 0.2607], ["O", "4f", 0.25, 0.25, 0.5], ["O", "4h", 0, 0.2662, 0.5], ["O", "4i", 0.0658, 0, 0.7561], ["O", "4i", 0.1862, 0, 0.2387], ["O", "4i", 0.315, 0, 0.7775], ["O", "4i", 0.4245, 0, 0.2172], ["O", "8j", 0.0579, 0.2398, 0.232], ["O", "8j", 0.1279, 0.2232, -0.0002], ["O", "8j", 0.1943, 0.2498, 0.7769]], "relaxed_in": "r²SCAN", "starting_structure": "a calculated one from the Materials Project", "slab": {"atoms": 70, "thickness_A": 14.1, "surface_cell": {"a": 7.84, "b": 8.89, "gamma": 90.0}}}, "values": {"mean_surface_energy_J_per_m2": 1.11, "work_function_eV": [3.36, 5.22], "mean_tensile_surface_stress_averaged_over_directions_N_per_m": 0.7, "outer_atoms_move_out_from_slab_middle_A": [{"O": 0.19}, {"O": 0.19}]}, "ground_state": {"method": "r²SCAN", "program": "dft", "energy_above_hull_meV_per_atom": 12, "magnetic_order": "none"}, "notes_on_the_results": {"notes": ["Relaxing moves O atoms by up to 1.0 Å, so the values are of a face that has rearranged, and may no longer end as it was cut.", "Another cut of this face gives 1.04 J/m², as the mean of its two sides.", "Another cut of this face, which the learned potential puts about as low or lower, wasn't calculated to the end or failed a check.", "The remaining notes are on the crystal's structure and ground state.", "The ground state's Fermi level lies about 0.5 eV above a gap of about 2.3 eV, with 1 electron between them for every 35 atoms. A functional without exact exchange, or a high symmetry, can spread out a carrier that the real crystal traps."]}, "run_times": {"this_property": ["The learned potential PET-OMat, first guess at the structure, which DFT may not use (35 atoms): 10 s on 4 vCPUs (AMD EPYC).", "The learned potential PET-OMat, screening and relaxations of candidate slabs, 5 runs: from 1.9 min (at most 112 atoms, 1 face) to 14 min (at most 112 atoms, 12 faces) on 16 vCPUs, summing to 27 min.", "r²SCAN relaxation in a fixed cell, 6 runs (70 atoms, cell with vacuum): from 2.8 min (20 k-points, 10 steps) to 7.6 min (25 k-points, 14 steps) on 16 vCPUs, summing to 26 min.", "r²SCAN relaxation in a fixed cell, 2 runs (70 atoms, 25 k-points, cell with vacuum): 6 s (6 steps) and 12 s (11 steps) on one H100 GPU.", "r²SCAN single point, 8 runs: from 61 s (35 atoms, 420 k-points) to 4.9 min (70 atoms, 49 k-points, cell with vacuum) on 16 vCPUs, summing to 23 min.", "r²SCAN single point, 4 runs: from 4 s (35 atoms, 441 k-points) to 8 s (70 atoms, 49 k-points, cell with vacuum) on one H100 GPU, summing to 24 s.", "Together these used 20 vCPU-hours and 43 s of an H100.", "These runs were for 8 cuts of its faces together."]}}